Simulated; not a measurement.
{"formula": "AgAuCl2", "space_group": "C2/m", "property": "refractive index and optical absorption", "method": {"name": "r²SCAN+rVV10 by independent particles, moved to HSE06's gap, without excitons, local fields, phonons or spin–orbit coupling", "program": "dft", "known_error": "In our tests on 54 crystals with direct gaps over 1.2 eV, it missed the refractive index measured below the gap by 3% on average, while Abbe numbers were about a quarter too high, and absorption near the edge was often only half the measured."}, "notes": ["Local fields would lower the index and the absorption most for light polarised perpendicular to its layers. In our tests on four layered semiconductors, that index less the one within the layers was 0.2 to 0.6 too high, so a large birefringence may be half the real one, and a small one many times too small or of the wrong sign. If p, d or f levels of Au form a band edge, spin–orbit coupling mixes them, which can brighten a weak or forbidden transition, though not one that parity forbids, and can shrink the spread between polarisations.", "The onsets share the error of HSE06's gap. In our tests on 80 compounds of Cu or Ag, HSE06 missed the measured gap by 0.35 eV on average, and was usually too narrow.", "Coordinates of k are in the reciprocal axes of the conventional cell.", "The remaining notes are on the crystal's structure and ground state.", "r²SCAN+rVV10 puts Cu's and Ag's filled d levels too high, so such a compound's gap is typically 1 to 2 eV too narrow, and can close."], "caution": "The crystal's structure or ground state is in some doubt; see the notes after the results.", "values": {"refractive_index_at_long_wavelengths": 2.14, "electronic_permittivity": 4.59, "refractive_index_at_589_nm": 2.21, "refractive_index_at_589_nm_by_polarisation": {"at 43° from a": 2.1, "along b": 2.2, "at 37° from c": 2.33}, "birefringence_at_long_wavelengths": 0.213, "birefringence_at_589_nm": 0.231, "abbe_number": 21, "onset_of_direct_absorption_at_1_per_μm_eV": 3.93, "onset_above_band_gap_eV": 0.6, "onset_of_direct_absorption_at_10_per_μm_eV": 4.2, "direct_absorption_at_589_nm_per_μm": 0, "efficiency_of_an_ideal_solar_cell_0.5_μm_thick_by_direct_absorption_percent": 0.1}, "structure": {"cell": {"a": 9.888, "b": 3.783, "c": 4.939, "beta": 96.2}, "sites": [["Ag", "2a", 0, 0, 0], ["Au", "2d", 0, 0.5, 0.5], ["Cl", "4i", 0.3294, 0, 0.779]], "relaxed_in": "r²SCAN+rVV10", "starting_structure": "a calculated one from the Alexandria database"}, "ground_state": {"method": "r²SCAN+rVV10", "program": "dft", "energy_above_hull_meV_per_atom": 59, "magnetic_order": "none"}, "notes_on_the_results": {"notes": ["Every transition is moved up by 1.02 eV, which makes the least direct gap 3.70 eV, as in HSE06. The band gap in HSE06 is 3.33 eV, and without phonons nothing is absorbed between the two.", "The transition across r²SCAN+rVV10's least direct gap, at a point near k = (0.22, 0, 0.07), is weak: its Kane energy 2|p|²/m is 0.04 eV, as a mean over polarisations. The first transition at that point whose mean Kane energy is 1 eV or more lies 1.78 eV higher.", "Some polarisation reaches 1 per μm at 3.91 eV, and at 4.15 eV all of them do, a spread of 0.24 eV. The first polarisation lies along b and the last at 10° from c, 90° apart.", "Up to 11 eV, the mean ε₂, smoothed by 0.1 eV, has peaks of 6.4 at 6.2 eV, 5.3 at 7.9 eV and 4.8 at 9.0 eV.", "The remaining notes are on the crystal's structure and ground state.", "The crystal's relaxation moved far from the starting structure."]}, "run_times": {"this_property": ["HSE06 single point with band energies (4 atoms, 100 k-points, bands at 6 k-points): 13 s on 16 vCPUs (Intel Xeon).", "r²SCAN+rVV10 single point with independent-particle optics (4 atoms, 192 k-points, 44 bands, k·p interpolation between the k-points): 57 s on 4 vCPUs (Intel Xeon).", "r²SCAN+rVV10 single point with independent-particle optics (4 atoms, 192 k-points, 1 k-point for the optics, 9 empty bands): 16 s on 4 vCPUs (Intel Xeon).", "Together these used 8.3 vCPU-minutes."]}}